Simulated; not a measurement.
{"formula": "La4RuSeS2", "space_group": "P2/m", "property": "Mössbauer parameters", "of": {"nucleus": "99Ru"}, "method": {"name": "r²SCAN+rVV10", "program": "dft", "known_error": "In our tests its isomer shifts missed 11 measured ones by 0.06 mm/s on average, of a range of 1.9."}, "notes": ["The parameters are for atoms at rest. Velocities are for the γ ray of 89.4 keV. The coupling is eQVzz, for the excited level's tabulated quadrupole moment Q of +231 mb (Stone, IAEA, INDC(NDS)-0833, 2021).", "The isomer shift is against Ru metal, from the density at the nucleus by a straight line that is fitted to the measured shifts of 11 sites. Four of those are complex ions, which we calculated in salts of our own choice. We haven't compared this nucleus's calculated couplings with measured ones."], "structure": {"cell": {"a": 7.292, "b": 4.161, "c": 7.403, "beta": 107.63}, "sites": [["La", "2m", 0.2391, 0, 0.775], ["La", "2n", 0.2482, 0.5, 0.2405], ["Ru", "1a", 0, 0, 0], ["Se", "1f", 0, 0.5, 0.5], ["S", "1e", 0.5, 0.5, 0], ["S", "1g", 0.5, 0, 0.5]], "relaxed_in": "r²SCAN+rVV10", "starting_structure": "a calculated one from the Alexandria database"}, "values": {"sites": {"Ru": {"isomer_shift_mm_per_s": 0.53, "quadrupole_coupling_mm_per_s": 1.04, "Vzz_1e21_V_per_m2": 13.4, "asymmetry": 0.11, "Vzz_axis": "towards a neighbouring La"}}}, "ground_state": {"method": "r²SCAN+rVV10", "program": "dft", "energy_above_hull_meV_per_atom": 67, "magnetic_order": "none"}, "notes_on_the_results": {"notes": ["By Löwdin's projections, Ru's d orbitals hold 7.56 electrons, and dxy + dx²−y² − (dxz + dyz)/2 − dz² is +0.13, with z along the axis of Vzz. These counts move charge from anions to cations, so they compare only between sites with like neighbours, and to about 0.03 electron. A positive imbalance makes Vzz more positive, but uneven p orbitals, which aren't counted, often outweigh it."]}, "run_times": {"this_property": ["r²SCAN+rVV10 single point with electric field gradients, 2 runs (8 atoms): 22 s (936 k-points) and 36 s (1,760 k-points) on 16 vCPUs (AMD EPYC).", "r²SCAN+rVV10 single point (8 atoms, 384 k-points): 16 s on 16 vCPUs (AMD EPYC).", "Together these used 20 vCPU-minutes."]}}